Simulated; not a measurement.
{"formula": "La2MgIr2", "space_group": "Immm", "property": "relaxed structure and formation energy", "method": {"name": "r²SCAN", "program": "our DFT code", "known_error": "On alloys and other crystals with few anions or none in our tests, it missed measured formation enthalpies by 0.05 eV per atom and volumes by 1.5% on average. Its competing phases and elements may have used any of our builds. Put on one zero, their energies agreed within 0.13 meV per atom in nine of ten, but about one magnetic run in fifty ended in another state."}, "notes": ["A learned potential took the relaxation's first steps, and DFT finished it. No distortion of lower symmetry was looked for, except any that an order of spins or orbitals brings, so the crystal may be unstable against one.", "The values with spin–orbit coupling rest on a further run, with no atom moved. All the others leave it out. In our tests on six compounds, our DFT code and VASP differed by 0.01 eV per atom on average in the coupling's effect on the formation energy.", "The hull is built from a list of measured and predicted phases of these elements, in the same method. Most of those were relaxed by a learned potential and then loosely by DFT, which in a few left the potential's cell as it was.", "In our tests the cohesive energies of 22 transition metals missed by 0.4 eV per atom on average, and a compound carries its elements' errors in proportion.", "The states at the Fermi level are averaged over about 0.1 eV.", "The formation energy is relative to double hcp La, hcp Mg and fcc Ir."], "values": {"formation_energy_eV_per_atom": -0.674, "energy_above_hull_meV_per_atom": 39, "cohesive_energy_eV_per_atom": 5.44, "band_gap_eV": 0.0, "states_at_fermi_level_per_eV_per_atom": 0.63, "unenhanced_sommerfeld_coefficient_mJ_per_K2_per_mol_of_atoms": 1.48, "density_g_per_cm3": 9.9, "volume_Å3_per_atom": 23.04, "magnetic_order": "none", "formation_energy_with_spin_orbit_eV_per_atom": -0.657, "band_gap_with_spin_orbit_eV": 0.0, "states_at_fermi_level_with_spin_orbit_per_eV_per_atom": 0.62, "dimensions_of_bonding": 3, "is_polar": false, "nearest_neighbours_Å": {"Mg–Ir": 2.71, "La–Ir": 3.08}, "neighbours": {"La": "6 Ir (2 at 3.08 and 4 at 3.13 Å), 4 Mg (2 at 3.41 and 2 at 3.50 Å) and 5 La (1 at 3.44 and 4 at 3.85 Å)", "Mg": "4 Ir at 2.71 Å and 8 La (4 at 3.41 and 4 at 3.50 Å) [icosahedron]", "Ir": "2 Mg at 2.71 Å, 2 Ir at 2.87 and 3.21 Å and 6 La (2 at 3.08 and 4 at 3.13 Å)"}, "lowest_mixture_of_other_formulas": [{"formula": "LaMgIr", "space_group": "Pnma", "share_of_atoms": 0.6, "formation_energy_eV_per_atom": -0.655, "structure_is_from": "Alexandria"}, {"formula": "LaIr", "space_group": "P6_3/mmc", "share_of_atoms": 0.4, "formation_energy_eV_per_atom": -0.8, "structure_is_from": "Alexandria"}], "energy_above_that_mixture_meV_per_atom": 39}, "structure": {"cell": {"a": 4.357, "b": 6.084, "c": 8.691}, "sites": [["La", "4i", 0, 0, 0.3019], ["Mg", "2b", 0, 0.5, 0.5], ["Ir", "4g", 0, 0.2638, 0]], "relaxed_in": "r²SCAN", "before_relaxation": {"source": "a calculated one from the Alexandria database", "space_group": "Immm", "cell": {"a": 4.385, "b": 6.098, "c": 8.707}, "sites": [["La", "4i", 0, 0, 0.3007], ["Mg", "2b", 0, 0.5, 0.5], ["Ir", "4g", 0, 0.266, 0]]}}, "notes_on_the_results": {"notes": ["Another structure of this formula, one from Alexandria in space group C2/c, lies 10 meV per atom below the crystal. That structure has a formation energy of −0.684 eV per atom and 23.4 Å³ per atom, and is listed with 10 atoms in its primitive cell. On its own mesh of k-points, that structure's gap is zero in r²SCAN.", "No lower state came from starting with parallel or opposed spins."]}, "run_times": {"relaxation_and_ground_state": ["The learned potential PET-MAD, first guess at the structure, which DFT may not use (5 atoms): 13 s on 4 vCPUs (AMD EPYC).", "Our DFT code, r²SCAN single point, 9 runs: from 6 s (5 atoms, 256 k-points, light settings) to 36 s (5 atoms, 256 k-points, spin-polarised, light settings) on 4 vCPUs, summing to 2.8 min.", "Our DFT code, r²SCAN single point, 2 runs (10 atoms, 128 k-points, spin-polarised, light settings): 7 to 8 s each on 16 vCPUs (AMD EPYC).", "Our DFT code, r²SCAN relaxation (5 atoms, 432 k-points, 6 steps): 15 s on 4 vCPUs (AMD EPYC).", "Our DFT code, r²SCAN single point with band energies (5 atoms, 576 k-points, bands at 322 k-points): 8 s on 16 vCPUs (Intel Xeon).", "Our DFT code, r²SCAN single point with density of states (5 atoms, 256 k-points, 2,048-point k-mesh for the density of states): 12 s on 4 vCPUs (AMD EPYC).", "Our DFT code, r²SCAN+SOC single point with density of states (5 atoms, 256 k-points, 2,048-point k-mesh for the density of states): 14 s on 16 vCPUs (AMD EPYC).", "Together these used 24 vCPU-minutes."]}}